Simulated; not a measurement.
{"material": "amorphous Ge₂₉Si₂₈Te₄₃", "family": "selector and phase-change alloys", "design": {"base": "Te", "second": "Ge", "second_percent": 29, "third": "Si", "third_percent": 28, "fourth": null, "fourth_percent": 0}, "nominal_atomic_percent": {"Ge": 29.0, "Si": 28.0, "Te": 43.0}, "method": "One cell of this glass, which learned potentials quenched from the melt and DFT then relaxed. One cell's values scatter about the glass's. The melts were cooled under a load, which was chosen to bring six trial glasses near their measured densities. So fast a quench leaves more disorder than a real glass has, and the composition may really crystallise or unmix. VASP then calculated the cells in r²SCAN+rVV10 at one k-point, without spin. A cell counts as relaxed if no force is over 0.15 eV/Å. A learned potential proposes how the ions follow a strain or a field, and directions in which it slides are pinned. That can leave one cell's modulus a fifth too high. The moduli are Voigt's averages, an upper bound. Neighbours are counted within 0.4 Å of the sum of their covalent radii but not across four-membered rings, and their means are over the atoms. The mean bond length averages each kind of bond's median. The formation energy is from the elements' crystals and molecules, whose runs had their own cutoff and k-meshes, with no correction. The electrons' responses are plain r²SCAN's. The spectrum is of independent electrons on a finer mesh, with the empty bands raised by HSE06's shift. Tauc's line is fitted where α is 100,000 to 400,000 per cm. The index is at 1550 nm, from that spectrum alone. The index leaves out the defects' absorption, below the Tauc gap or under 0.25 eV in r²SCAN. A nearly gapless cell's index can be a fifth from the others'.", "check_against_measurements": {"summary": "Against measurements on chalcogenide films and glasses, this method's mean error, and its root-mean-square error in a change, were: density 3% low and 4% (32 cases, and 1 with no value); Young's modulus 14% low and 20% (32 cases); index 7% high and 11% (18 cases); dielectric constant κ 4% high and 24% (8 cases, and 2 with no value); Tauc gap 22% low and 29% (27 cases). Over amorphous materials of all sorts, they were 1% high and 2% for 50 bond lengths, and 1% high and 13% for 53 coordination numbers. Between like materials the Tauc gap did no better than predicting no change. There were too few cases to judge dielectric constant κ. No formation energy or thermal conductivity was compared.", "properties": {"density": {"bar": "met", "least_change_taken_as_resolved": "10%"}, "Young's modulus": {"bar": "missed, with an error in a change of 20%, against a bar of 13% and 44% for predicting no change", "least_change_taken_as_resolved": "22%"}, "refractive index": {"bar": "missed, with an error in a change of 11%, against a bar of 3.5% and 22% for predicting no change", "least_change_taken_as_resolved": "13%"}, "mean bond length": {"bar": "missed, with an error in a change of 2.7% among films, against a bar of 2% and 22% for predicting no change", "least_change_taken_as_resolved": "4%"}, "mean coordination number": {"bar": "missed, with an error in a change of 13% (15% among films), against a bar of 10% and 69% for predicting no change", "least_change_taken_as_resolved": "17%"}}, "failed": {"Tauc gap, between like materials": "an error in a change of 29%, against a bar of 9% and 24% for predicting no change"}}, "atoms_in_the_cell": {"Ge": 29, "Si": 28, "Te": 43}, "density_g_per_cm3": 4.697, "youngs_modulus_gpa": 36.39, "mean_coordination": 3.16, "mean_bond_length_angstrom": 2.551, "formation_energy_ev_per_atom": 0.085, "bulk_modulus_gpa": 25.788, "shear_modulus_gpa": 14.386, "failures": [], "structure_from_the_learned_potential": {"cubic_cell_side_angstrom": 14.429, "positions_angstrom": {"Ge": [[2.299, 12.799, 5.887], [0.386, 5.557, 6.242], [0.329, 14.221, 5.437], [2.682, 7.411, 1.378], [2.927, 5.429, 6.911], [11.172, 0.829, 5.0], [14.189, 12.259, 11.885], [13.622, 1.588, 12.617], [4.838, 3.117, 13.824], [0.471, 3.29, 14.158], [7.755, 3.686, 2.647], [6.643, 1.078, 8.574], [4.943, 1.259, 12.173], [0.492, 12.113, 9.442], [10.797, 4.801, 5.049], [7.447, 5.941, 3.349], [14.17, 3.21, 6.651], [3.898, 5.014, 12.599], [8.718, 6.406, 5.367], [11.685, 2.887, 6.468], [10.224, 14.398, 9.098], [2.16, 5.422, 9.32], [8.099, 2.246, 6.783], [7.033, 14.2, 3.076], [6.262, 12.604, 5.027], [11.152, 10.003, 9.514], [3.186, 14.287, 13.448], [14.019, 4.754, 1.783], [1.47, 7.962, 12.505]], "Si": [[7.831, 12.244, 10.468], [7.051, 3.632, 0.349], [0.569, 1.994, 8.599], [8.213, 5.565, 14.083], [10.664, 1.416, 2.73], [5.281, 6.707, 3.768], [9.705, 7.646, 11.519], [8.299, 1.766, 14.134], [2.931, 1.554, 8.447], [8.361, 7.077, 1.472], [13.292, 13.137, 1.997], [7.123, 12.987, 13.718], [0.192, 8.533, 9.033], [8.059, 0.133, 10.302], [10.224, 3.711, 2.884], [5.845, 13.509, 7.36], [11.514, 5.003, 1.351], [4.947, 6.651, 6.095], [8.87, 0.373, 1.604], [0.797, 10.647, 0.964], [14.334, 10.473, 7.785], [10.037, 11.472, 11.027], [6.48, 9.979, 5.042], [4.756, 2.062, 9.877], [7.219, 0.531, 12.467], [3.499, 13.683, 7.799], [5.567, 8.952, 3.11], [10.408, 4.789, 13.741]], "Te": [[3.11, 12.008, 9.604], [1.21, 10.446, 5.677], [12.591, 0.962, 1.167], [3.453, 5.328, 2.695], [1.302, 13.145, 1.634], [7.479, 6.572, 11.912], [1.244, 0.236, 11.614], [12.602, 11.038, 0.886], [10.851, 7.448, 1.826], [3.61, 2.934, 6.39], [0.146, 7.325, 0.846], [11.471, 13.502, 11.507], [3.884, 12.81, 3.901], [10.33, 2.476, 12.8], [4.067, 7.529, 13.455], [7.0, 11.41, 8.263], [8.871, 9.093, 5.337], [13.649, 6.291, 8.494], [10.189, 2.698, 8.62], [4.794, 9.086, 6.763], [9.099, 14.161, 6.063], [6.175, 2.082, 3.966], [13.44, 3.005, 10.289], [5.396, 13.422, 1.08], [9.49, 8.096, 9.07], [10.059, 9.769, 12.915], [2.602, 8.101, 9.731], [11.909, 10.74, 7.185], [7.11, 9.223, 1.118], [13.241, 9.269, 11.03], [2.726, 2.069, 0.683], [12.916, 6.338, 4.517], [3.209, 9.714, 2.511], [7.019, 5.588, 7.207], [9.326, 12.572, 0.527], [1.971, 10.709, 13.059], [6.269, 11.216, 12.192], [13.829, 14.204, 7.989], [4.856, 4.681, 10.071], [0.196, 2.149, 4.312], [1.391, 4.717, 12.141], [12.612, 12.939, 4.498], [11.665, 6.119, 12.028]]}}, "structure_relaxed_by_dft": {"cubic_cell_side_angstrom": 14.362, "positions_angstrom": {"Ge": [[2.134, 12.643, 5.866], [0.363, 5.583, 6.159], [0.402, 0.026, 5.458], [2.776, 7.581, 1.387], [2.834, 5.386, 7.026], [11.149, 0.848, 4.933], [14.133, 12.152, 11.853], [13.596, 1.798, 12.439], [4.83, 3.085, 13.718], [0.475, 3.178, 14.36], [7.612, 3.571, 2.698], [6.638, 1.108, 8.498], [4.897, 1.24, 12.048], [0.588, 12.048, 9.424], [10.758, 4.754, 4.99], [7.34, 5.847, 3.412], [14.165, 3.168, 6.357], [3.816, 5.036, 12.61], [8.662, 6.298, 5.396], [11.697, 2.887, 6.39], [10.31, 0.134, 9.032], [1.817, 5.262, 9.432], [8.044, 2.273, 6.665], [7.018, 13.972, 2.995], [6.278, 12.479, 4.999], [11.128, 9.971, 9.5], [3.21, 14.211, 13.398], [13.844, 4.743, 2.009], [1.523, 8.134, 12.506]], "Si": [[7.88, 12.205, 10.41], [6.999, 3.531, 0.379], [0.614, 1.879, 8.333], [8.163, 5.447, 14.038], [10.586, 1.388, 2.665], [5.183, 6.662, 3.869], [9.646, 7.534, 11.444], [8.211, 1.676, 14.042], [2.964, 1.452, 8.205], [8.259, 6.944, 1.489], [13.253, 13.111, 1.991], [7.051, 12.851, 13.59], [0.122, 8.473, 9.045], [8.084, 0.172, 10.212], [10.075, 3.66, 2.88], [5.913, 13.424, 7.306], [11.396, 4.919, 1.404], [4.857, 6.616, 6.192], [8.831, 0.293, 1.555], [0.823, 10.569, 0.847], [14.341, 10.392, 7.765], [10.039, 11.421, 11.057], [6.523, 9.867, 5.102], [4.687, 2.019, 9.75], [7.163, 0.464, 12.357], [3.55, 13.522, 7.616], [5.557, 8.882, 3.191], [10.37, 4.689, 13.697]], "Te": [[3.217, 12.153, 9.68], [1.293, 10.155, 5.669], [12.323, 0.815, 0.918], [3.366, 5.38, 2.654], [1.335, 13.117, 1.632], [7.459, 6.344, 11.809], [1.2, 0.267, 11.616], [12.608, 10.94, 0.916], [10.743, 7.378, 1.797], [3.498, 2.955, 6.192], [0.245, 7.805, 1.031], [11.522, 13.43, 11.529], [3.876, 12.89, 3.978], [10.136, 2.459, 12.611], [4.104, 7.614, 13.344], [7.242, 11.396, 8.153], [8.939, 8.972, 5.317], [13.393, 6.348, 8.334], [10.13, 2.86, 8.511], [4.901, 9.044, 6.916], [9.155, 14.075, 6.141], [6.093, 1.854, 3.977], [13.621, 3.114, 10.056], [5.333, 13.226, 1.03], [9.485, 8.016, 8.999], [9.942, 9.633, 12.884], [2.508, 8.0, 9.752], [11.905, 10.774, 7.192], [7.025, 9.097, 1.139], [13.13, 9.179, 11.067], [2.84, 1.998, 0.773], [12.832, 6.395, 4.406], [3.313, 9.869, 2.602], [6.968, 5.553, 7.295], [9.26, 12.429, 0.454], [2.158, 10.784, 12.985], [6.255, 11.091, 12.009], [13.741, 14.028, 7.997], [4.587, 4.626, 9.996], [14.254, 2.575, 3.734], [1.244, 5.036, 12.612], [12.639, 12.985, 4.49], [11.62, 6.009, 11.978]]}}, "run_times": ["melt and quench on a learned NEP in LAMMPS, and an anneal on PET-MAD-S 1.6, 6 runs (100 atoms): 748 to 1,297 s each on 4 vCPUs (AMD EPYC, Intel Xeon).", "r²SCAN+rVV10 relaxation in VASP, 6 runs (100 atoms): 532 to 1,060 s each on 16 vCPUs (AMD EPYC).", "r²SCAN response to a field in VASP, 4 runs (100 atoms): 1,809 to 2,609 s each on 16 vCPUs (AMD EPYC).", "r²SCAN+rVV10 force constants in VASP, 4 runs (100 atoms): 351 to 636 s each on 16 vCPUs (AMD EPYC, Intel Xeon).", "r²SCAN+rVV10 elastic constants in VASP, 6 runs (100 atoms): 795 to 1,401 s each on 16 vCPUs (AMD EPYC).", "HSE06 levels in VASP, 4 runs (100 atoms): 154 to 217 s each on 16 vCPUs (AMD EPYC, Intel Xeon).", "r²SCAN optical spectrum in VASP, 4 runs (100 atoms): 428 to 657 s each on 16 vCPUs (AMD EPYC, Intel Xeon)."]}